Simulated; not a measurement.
{"formula": "MnCuSb", "space_group": "F-43m", "property": "surface energy and work function", "of": {"face": "(1 1 0)", "termination": "MnCuSb, with MnCuSb at 2.15 Å beneath it as cut"}, "method": {"name": "r²SCAN on a slab", "program": "our DFT code", "known_error": "In our r²SCAN tests on four faces of Fe and Ni, work functions were 0.25 to 1.0 eV too low, and Fe's mean surface energy matched measurement; other magnets' are untested."}, "notes": ["The slab was started in the crystal's magnetic order, and no other was tried at the face.", "The surface stress is rough: in our test on one face of a metal, it went from 0.8 to 1.9 N/m with the mesh and the thickness.", "The moments are sizes, for each element's outermost atoms, however deep those lie. Each is within a sphere whose radius is about 0.4 of its atom's shortest bond, so a change in that bond at the face changes the value by that alone.", "The cut breaks 15.3 Mn–Sb (3.04 Å), 7.6 Cu–Sb (2.64 Å) and 7.6 Mn–Cu (2.64 Å) bonds per nm², for the two new faces together.", "The slab is bare and stoichiometric. A learned potential (PET-OMat) chose its cut and starting positions, from which r²SCAN relaxed it. A reconstruction may have been missed, and no other thickness was tried.", "The values leave out spin–orbit coupling.", "The remaining notes are on the crystal's structure and ground state.", "r²SCAN can give a metal moments that are too large, or that the real one lacks, and can choose the wrong order.", "r²SCAN's large moments on Mn made several metals' volumes over 5% too large in our tests."], "structure": {"cell": {"a": 6.086}, "sites": [["Mn", "4a", 0, 0, 0], ["Cu", "4c", 0.25, 0.25, 0.25], ["Sb", "4b", 0.5, 0.5, 0.5]], "relaxed_in": "r²SCAN", "starting_structure": "a calculated one from the Materials Project", "slab": {"atoms": 18, "thickness_A": 12.9, "surface_cell": {"a": 4.3, "b": 6.09, "gamma": 90.0}}}, "values": {"surface_energy_J_per_m2": 0.89, "work_function_eV": 4.33, "tensile_surface_stress_averaged_over_directions_N_per_m": 1.2, "outer_atoms_move_out_from_slab_middle_A": {"Cu": -0.12, "Sb": 0.12, "Mn": -0.16}, "moment_within_spheres_of_topmost_atoms_μB": {"Mn": 4.27}, "their_moment_within_spheres_in_the_crystal_μB": {"Mn": 4.2}}, "ground_state": {"method": "r²SCAN", "program": "our DFT code", "energy_above_hull_meV_per_atom": 28, "magnetic_order": "antiferromagnetic"}, "repeats": [{"of": "a slab", "report": ["VASP repeated this slab, with its atoms where our DFT code left them. Its figures, with our DFT code's in brackets, are: surface energy 0.88 J/m² (0.89 J/m²); surface stress 1.2 N/m (1.2 N/m); work function 4.33 eV (4.33 eV).", "Its runs were for 2 slabs together."]}], "notes_on_the_results": {"notes": ["Another cut of this face gives 0.96 J/m²."]}, "run_times": {"this_property": ["The learned potential PET-OMat, first guess at the structure, which DFT may not use (6 atoms): 10 s on 4 vCPUs (AMD EPYC).", "The learned potential PET-OMat, screening and relaxations of candidate slabs, 3 runs (at most 96 atoms): from 31 s (1 face) to 2.2 min (7 faces) on 16 vCPUs (AMD EPYC), summing to 3.2 min.", "Our DFT code, r²SCAN relaxation in a fixed cell, 4 runs (spin-polarised, cell with vacuum): from 77 s (18 atoms, 54 k-points, 4 steps) to 7.4 min (36 atoms, 25 k-points, 4 steps) on 16 vCPUs (Intel Xeon), summing to 14 min.", "Our DFT code, r²SCAN single point, 8 runs (spin-polarised): from 32 s (18 atoms, 117 k-points, cell with vacuum) to 2.8 min (18 atoms, 104 k-points, cell with vacuum) on 16 vCPUs, summing to 9.7 min.", "Together these used 7.2 vCPU-hours.", "These runs were for 4 cuts of its faces together."]}}